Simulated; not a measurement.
{"formula": "NaCe4S5", "space_group": "I4/m", "property": "Bader charges", "method": {"name": "r²SCAN, with Bader's analysis of the density", "program": "our DFT code", "known_error": "In our tests on over 100 crystals, our DFT code's and VASP's mean charges of an element differed by 0.01 e in the median, and by about 0.3 e at most, in perchlorates, where our DFT code's match a calculation with all the electrons."}, "notes": ["A Bader charge is not an oxidation state: in a salt it's usually smaller, and in an alloy it also counts how the atoms share the space.", "Our own script averages the atoms' charges, and gives any maximum of the density on a bond between two like atoms of a non-metal or metalloid to those atoms.", "The remaining notes are on the crystal's structure and ground state.", "r²SCAN leaves the 4f electron of trivalent Ce at the Fermi level, which can make an insulator a metal. A partly filled 4f shell has several states in r²SCAN, and a calculation can end in one that is up to 0.1 eV per atom above the lowest.", "r²SCAN can give a metal moments that are too large, or that the real one lacks, and can choose the wrong order."], "caution": "Some of these results are doubtful; see the notes after them.", "values": {"mean_charges_e": null}, "structure": {"cell": {"a": 9.178, "c": 5.791}, "sites": [["Na", "2a", 0, 0, 0], ["Ce", "8h", 0.2013, 0.3984, 0], ["S", "2b", 0, 0, 0.5], ["S", "8h", 0.0989, 0.7004, 0]], "relaxed_in": "r²SCAN", "starting_structure": "a calculated one from the Alexandria database"}, "ground_state": {"method": "r²SCAN", "program": "our DFT code", "energy_above_hull_meV_per_atom": 13, "magnetic_order": "ferrimagnetic", "kind_of_order_is_decided_in_this_method": false}, "notes_on_the_results": {"notes": ["A run for this analysis departs from the ground state's: a moment differs by 2.10 μB. So one of the two isn't converged, or they are in different states. For that reason its figures, which follow, don't count as the crystal's values.", "Bader charges, in e, as each element's mean: Na +0.86, Ce +1.64 and S −1.49.", "The atoms' regions have mean volumes, in Å³, of: Na 9.0, Ce 21.6 and S 29.7.", "The remaining notes are on the crystal's structure and ground state.", "The magnetic order is undecided, since the lowest states are too close to rank with confidence."]}, "run_times": {"this_property": ["Our DFT code, r²SCAN single point with Bader charges, with its SCF unconverged (20 atoms, 180 k-points, spin-polarised): 3.8 min on 16 vCPUs (AMD EPYC).", "Our DFT code, r²SCAN single point with Bader charges (20 atoms, 180 k-points, spin-polarised): 12 min on 32 vCPUs (Intel Xeon).", "Together these used 7.4 vCPU-hours."]}}